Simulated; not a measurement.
{"step": "Pt(MeCp)(CH3)* → Pt(MeCp)* + CH3*", "abbreviations": {"MeCp": "methylcyclopentadienyl, C6H7"}, "face": "Pt(111)", "about": "Part of a network of reactions for the thermal atomic layer deposition of Pt on itself. The slab was cut from the crystal at rev-vdW-DF2's lattice (a = 3.954 Å), and is 6.8 Å thick, with its lowest 50% of atoms held. In rev-vdW-DF2's tests of this slab with Cl, CO and an adatom, a finer k-mesh than the energies' moved an energy of adsorption by up to 0.02 eV (1.5%), a wider cell (where the site was the same) by 0.03 eV (1.7%), and more held layers by 0.04 eV (2.7%), where the percentages are of those energies' mean size.", "method": "Plane-wave PAW DFT in our DFT code. rev-vdW-DF2 made the structures and vibrations, from starts that learned potentials proposed, and r²SCAN+rVV10, optB88-vdW and RPBE are single points on those structures. optB88-vdW is close kin to rev-vdW-DF2, so their agreement shows little, and RPBE has no dispersion, so it binds large fragments too weakly. A star marks what is adsorbed. Each fragment is alone in its cell on a clean face, where a film that grows is crowded and rough. Energies are electronic, with no zero-point energy unless they say so. The slab is Pt76, with its lowest 38 atoms held, in a cell of 1.29 nm² by 25 Å, with a dipole correction. Its k-mesh is 2×2 shifted for structures and 3×3 shifted for energies, which are extrapolated from a Gaussian smearing of 0.2 eV. Each energy had a search for lower electronic states. rev-vdW-DF2's also tested for a magnet, and the other methods have spin only where it found one. Wavenumbers are with the slab held still, so by the reduced mass the stretch of a bond to one of its atoms is too low, by up to about half where that atom is much the lighter. Reactants and products are each at their lowest found, and apart, from runs that aren't among those timed here. Atoms count as bonded within 1.22 times the sum of their covalent radii plus 0.1 Å, and hollows of different stacking aren't told apart.", "search": "The learned potential PET-MAD began 18 scans and 40 guesses with the bonds half made, and refined the lowest, which it also tried at 24 other places. Another learned potential climbed from 32 copies of the lowest tops. DFT tried 4 of the lowest paths, and a lower one may exist. Moves between sites and conformers are taken to be faster than the step. One calculator jumped between all these structures, which is the likely cause of any warning on its trajectory's energy.", "known_errors": ["Against 15 barriers of small molecules on Ru, Rh, Ir and NiAl, derived from measurements (three are those of functionals that match molecular beams, one of them RPBE), the mean absolute error was 0.41 eV (46% of the mean size) in rev-vdW-DF2, 0.50 (55%) in r²SCAN+rVV10, 0.35 (39%) in optB88-vdW and 0.16 (18%) in RPBE. On average rev-vdW-DF2 put the 7 from the gas 0.56 eV (77%) too low, the 5 splittings on the surface 0.29 eV (31%) too low and the 3 recombinations 0.28 eV (22%) too high. In rev-vdW-DF2, 29 differences between them of over 0.2 eV (0.87 on average) were 58% off, and 86% had the right sign. So rev-vdW-DF2 missed our pass mark (0.2 eV and 25%, with differences under 50% off and 85% right in sign). RPBE met it. Trends between faces are barely tested. No measured case had a halogen, a precursor or a large ligand, or was on Mo or a silicide.", "In all 26 whole reactions that were checked against tabulated enthalpies (of metal halides, carbonyls and RuO₄), all four methods put the way from the gaseous precursor to the film too far uphill, by a mean 1.6 to 1.9 eV a molecule (47% to 57% of the mean size). Their spread doesn't show this error, and how it's shared among the steps is unknown.", "A random 162 steps were searched again on PET-MAD alone, about three times as hard and from another seed. In rev-vdW-DF2 its top was over 0.1 eV lower (about 14% of a typical barrier) in 24, and that much higher in 11. Only 10 of the lower ones were converged saddles that lead to the products, and those were at most 0.5 eV lower.", "As a test of the program alone, VASP made r²SCAN+rVV10 single points on the same structures for 1099 steps of smaller fragments without spin. Its barriers differed from our DFT code's by a mean 0.004 eV (0.6% of their mean size), and by at most 0.03."], "outcome": "The top is a saddle that was converged on DFT's forces, with a negative curvature along its mode. DFT relaxations from its two sides gave the structures before and after it. Those could stop at 0.05 eV/Å, so either may be a shelf and no true minimum.", "top_above_the_reactants_eV": {"rev-vdW-DF2": 0.6, "r²SCAN+rVV10": 0.59, "optB88-vdW": 0.65, "RPBE": 0.79, "range": "0.20 eV, 30% of their mean size (0.06 eV without RPBE)"}, "reaction_energy_eV": {"rev-vdW-DF2": -0.06, "r²SCAN+rVV10": 0.07, "optB88-vdW": -0.15, "RPBE": -0.78, "range": "0.85 eV, 321% of their mean size (0.22 eV without RPBE)", "signs": "differ"}, "rates": {"about": "By transition-state theory, at kT/h over the highest in free energy of the top and the two sides, with no tunnelling, diffusion or count of equivalent paths. Where two fragments meet, a constant is per site, and is to be multiplied by both coverages. The adsorbate's atoms vibrate harmonically on a rigid slab, with imaginary modes and those under 50 cm⁻¹ raised to that, which understates the entropy of what is loosely bound.", "°C": [200, 300, 400], "forward": {"rev-vdW-DF2_zero_point_change_to_the_top_eV": -0.07, "rev-vdW-DF2_prefactor_over_the_top_at_300_°C_per_s": "4.0e+12", "log10_rate_constant_per_s": {"rev-vdW-DF2": [6.9, 8.0, 8.7], "r²SCAN+rVV10": [7.0, 8.0, 8.7], "optB88-vdW": [6.4, 7.5, 8.3], "RPBE": [5.0, 6.3, 7.3], "range": [2.0, 1.7, 1.4], "range_without_RPBE": [0.6, 0.5, 0.4]}}, "backward": {"rev-vdW-DF2_zero_point_change_to_the_top_eV": -0.1, "rev-vdW-DF2_prefactor_over_the_top_at_300_°C_per_s": "7.6e+10", "log10_rate_constant_per_s": {"rev-vdW-DF2": [5.0, 6.0, 6.7], "r²SCAN+rVV10": [6.4, 7.2, 7.7], "optB88-vdW": [3.5, 4.8, 5.7], "RPBE": [-4.7, -2.0, -0.1], "range": [11.1, 9.2, 7.8], "range_without_RPBE": [2.9, 2.4, 2.0]}}}, "in_rev-vdW-DF2": {"apart": {"Pt(MeCp)(CH3)*": "Pt to 3 Pt; C to 1 Pt (×4)", "Pt(MeCp)*": "Pt to 3 Pt", "CH3*": "C to 1 Pt"}, "along_the_path": {"before": {"eV_against_the_top_on_the_structures_mesh": -0.6, "parting_Pt1–C2_Å": 2.04, "bonded": "Pt to 3 Pt; C to 1 Pt (×4)"}, "top": {"eV_against_the_top_on_the_structures_mesh": 0.0, "parting_Pt1–C2_Å": 2.16, "bonded": "Pt to 4 Pt; C to 1 Pt (×5)"}, "after": {"eV_against_the_top_on_the_structures_mesh": -0.24, "parting_Pt1–C2_Å": 3.1, "bonded": "Pt to 3 Pt; C to 1 Pt (×5)"}}, "at_the_top": {"bonds_to_the_slab_Å": {"Pt1–Pt(s)": [2.53, 2.6, 2.87, 2.94], "C2–Pt(s)": [2.4], "C10–Pt(s)": [2.29], "C11–Pt(s)": [2.19], "C13–Pt(s)": [2.1], "C15–Pt(s)": [2.12]}, "own_bonds_Å": {"Pt1–C2": 2.16, "C6–C10": 1.5, "C10–C11": 1.43, "C11–C13": 1.49, "C13–C15": 1.5, "Pt1–C17": 2.1, "C10–C17": 1.51, "C15–C17": 1.5}, "bader_charge_e": 0.14, "bader_charges_e": {"Pt1": 0.14, "C2": -0.22, "C6": 0.03, "C10": -0.03, "C11": -0.06, "C13": -0.04, "C15": -0.04, "C17": -0.07}, "work_function_eV": {"clean": 5.95, "with_it": 4.52}, "d_band_centre_of_the_bonded_atoms_when_clean_eV": -2.18, "largest_move_of_a_slab_atom_Å": 0.27, "wavenumbers_cm-1": "236i 55 82 94 109 132 139 143 185 199 223 315 357 367 421 436 473 576 616 619 693 745 828 855 879 891 910 923 972 975 1001 1005 1119 1124 1183 1217 1228 1277 1295 1354 1370 1372 1415 1431 2588 2872 2911 2974 2980 2982 3021 3040 3054 3058", "structure_Å": "Pt1 0.00 0.00 1.88; C2 -2.02 -0.34 2.57; H3 -2.41 -1.36 2.70; H4 -1.35 -0.14 3.47; H5 -2.79 0.43 2.61; C6 0.64 3.46 3.12; H7 0.68 3.31 4.22; H8 -0.38 3.24 2.79; H9 0.85 4.52 2.91; C10 1.64 2.56 2.47; C11 3.00 2.92 2.20; H12 3.41 3.90 2.47; C13 3.86 1.72 2.07; H14 4.78 1.69 2.67; C15 2.92 0.55 2.21; H16 3.31 -0.36 2.66; C17 1.60 1.07 2.71; H18 1.39 0.84 3.77; Pt(s) -2.37 -0.40 0.20; Pt(s) 0.13 -1.71 -0.08; Pt(s) -0.29 1.48 -0.16; Pt(s) 2.34 0.07 0.22; Pt(s) 2.00 3.02 0.26; Pt(s) 4.58 1.79 0.10"}}, "doubts": ["Some of these results are doubtful; see the notes after them."], "notes_on_the_results": {"doubts": ["Pt(MeCp)(CH3)* has a ring that lies on the slab, and holds its Pt by only one carbon, so it's well on the way to splitting."]}, "run_times": ["a search for a fragment's poses with the learned potential PET-MAD (94 atoms): 1,266 s on 16 vCPUs (Intel Xeon).", "a search for a step's saddles with the learned potential PET-MAD (94 atoms): 1,535 s on 16 vCPUs (Intel Xeon).", "rev-vdW-DF2 search for a saddle and its ends in our DFT code, with the learned potential PET-MAD choosing the steps, 2 runs (94 atoms): 891 to 1,158 s each on 16 vCPUs (AMD EPYC).", "rev-vdW-DF2 relaxation of a slab in our DFT code (76 atoms): 85 s on 16 vCPUs (Intel Xeon).", "rev-vdW-DF2 single point on a slab in our DFT code, with a search for lower electronic states, 3 runs (76 to 94 atoms): 26 to 1,775 s each on 16 vCPUs (AMD EPYC, Intel Xeon).", "r²SCAN+rVV10 single point on a slab in our DFT code, with a search for lower electronic states, 2 runs (76 to 94 atoms): 201 to 344 s each on 16 vCPUs (AMD EPYC).", "optB88-vdW single point on a slab in our DFT code, with a search for lower electronic states, 2 runs (76 to 94 atoms): 102 to 106 s each on 16 vCPUs (AMD EPYC).", "RPBE single point on a slab in our DFT code, with a search for lower electronic states, 2 runs (76 to 94 atoms): 88 to 121 s each on 16 vCPUs (AMD EPYC, Intel Xeon).", "searches for saddles and their ends with a learned potential, and not DFT (94 atoms): 35 s on one shared H100.", "rev-vdW-DF2 force constants of an adsorbate by finite differences in our DFT code, 3 runs (94 atoms): 1,196 to 1,709 s each on 16 vCPUs (AMD EPYC, Intel Xeon)."]}